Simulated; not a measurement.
{"formula": "SrAg4Ge2", "space_group": "Cmmm", "property": "plasma frequency and Fermi velocity", "method": {"name": "r²SCAN", "program": "The DFT code and BoltzTraP2 26.3.1", "known_error": "In our tests on 28 metals, its plasma frequencies missed the measured ones by 13% in the median and were mostly too high, most of all in the magnets Fe and FeSn, at 1.7 and 2.6 times the measured."}, "notes": ["BoltzTraP2 interpolated the bands from 650 irreducible k-points. The sums over the Fermi surface are at 300 K, without spin–orbit coupling. The plasma frequency is Drude's, unscreened. All electrons are taken to have one mean free path λ, which isn't calculated. Correlations that make electrons heavier are left out."], "values": {"plasma_frequency_eV": 5.62, "rms_fermi_velocity_1e5_m_per_s": 8.76, "resistivity_times_mean_free_path_1e-16_ohm_m2": 14.3, "lowest_plasma_frequency_eV": 4.91, "highest_plasma_frequency_eV": 6.64, "resistivity_times_mean_free_path_along_best_axis_1e-16_ohm_m2": 11.4, "resistivity_times_mean_free_path_along_worst_axis_1e-16_ohm_m2": 17.1}, "structure": {"cell": {"a": 4.442, "b": 14.436, "c": 4.447}, "sites": [["Sr", "2a", 0, 0, 0], ["Ag", "4i", 0, 0.3147, 0], ["Ag", "4j", 0, 0.1848, 0.5], ["Ge", "4j", 0, 0.4139, 0.5]], "relaxed_in": "r²SCAN", "starting_structure": "a calculated one from the Alexandria database"}, "ground_state": {"method": "r²SCAN", "program": "dft", "energy_above_hull_meV_per_atom": 35, "magnetic_order": "none"}, "notes_on_the_results": {"notes": ["The plasma frequency is 6.64 eV along b, 5.15 along a and 4.91 along c, with a root mean square of 5.62. On their own k-mesh, these sums have 0.32 states per eV and atom at the Fermi level.", "The resistivity times λ is 11.4 × 10⁻¹⁶ Ω m² along b, 15.8 along a and 17.1 along c, with a harmonic mean of 14.3."]}, "run_times": {"this_property": ["r²SCAN single point with band energies (7 atoms, 336 k-points, bands at 116 k-points): 18 s on 4 vCPUs (AMD EPYC).", "r²SCAN single point with band energies, 4 runs (7 atoms, 336 k-points): from 11 s (bands at 261 k-points) to 14 s (bands at 650 k-points) on 16 vCPUs (AMD EPYC), summing to 50 s.", "BoltzTraP2, band interpolation and Boltzmann transport, 3 runs (7 atoms, 5 bands): from 10 s (261 irreducible k-points) to 14 s (650 irreducible k-points) on 4 vCPUs (AMD EPYC), summing to 35 s.", "Together these used 17 vCPU-minutes."]}}